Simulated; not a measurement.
{"formula": "RhSbBr6", "space_group": "C2", "property": "spin–orbit splittings at the band edges", "method": {"name": "r²SCAN with spin–orbit coupling", "program": "dft", "known_error": "In our tests on 11 semiconductors with no atom heavier than tellurium, r²SCAN's split-off energies were typically 5% under the measured ones (in Carrier and Wei, arXiv:cond-mat/0403409), while its gaps are usually too narrow, and its spin splittings have had only one test against measurement (Sakano et al., arXiv:1205.3005)."}, "notes": ["The bands, and so the gap, were made self-consistent with spin–orbit coupling, with no atom moved.", "Coordinates of k are in the reciprocal axes of the conventional cell."], "caution": "Some of these results are doubtful; see the notes after them.", "structure": {"cell": {"a": 6.695, "b": 11.628, "c": 6.531, "beta": 109.6}, "sites": [["Rh", "2a", 0, 0, 0], ["Sb", "2a", 0, 0.3328, 0], ["Br", "4c", 0.2252, 1.0026, 0.7632], ["Br", "4c", 0.2312, 0.1476, 0.248], ["Br", "4c", 0.2254, 0.8494, 0.2443]], "relaxed_in": "r²SCAN+rVV10", "starting_structure": "a calculated one from the Open Quantum Materials Database"}, "values": {"r²SCAN_gap_without_the_coupling_eV": 1.04, "r²SCAN_gap_with_the_coupling_eV": 1.02, "valence_top_at": "near k = (0, 0.08, 0.5)", "conduction_bottom_at": "near k = (0, 0.92, 0.5)", "valence_spin_splitting_meV": 15, "valence_spin_splitting_coefficient_α_eV_Å": 0.17, "conduction_spin_splitting_meV": 8, "conduction_spin_splitting_coefficient_α_eV_Å": 0.09}, "ground_state": {"method": "r²SCAN+rVV10", "program": "dft", "energy_above_hull_meV_per_atom": 39, "magnetic_order": "none"}, "notes_on_the_results": {"notes": ["r²SCAN's gap with the coupling, 1.02 eV, is well under HSE06's with spin–orbit coupling, 1.81, which can make the spin splittings many times too large.", "Without the coupling, neither edge is a threefold level that lies clear of the other bands, so no split-off energy is given.", "Spins at the valence edge: the band's two branches lie 15 meV apart. The edge lies 0.045 Å⁻¹ from the zone-boundary point k = (0, 0, 0.5), where time reversal makes them meet, and 3.4 meV higher than the band there. Near that point they part by 2αk, with a linear coefficient α of 0.17 eV Å roughly across [1 0 −3] and next to nothing along it. The spins point towards the point or away from it, in a radial pattern, one way where k lies roughly along [0 0 1] and the other way where it lies across that. Their component along any one axis makes up at most 52% of their squared length, with each direction of k weighted by its splitting squared. Rashba's pattern makes up 7% of the spins' squared length, with the same weights.", "Spins at the conduction edge: the band's two branches lie 8.2 meV apart. The edge lies 0.045 Å⁻¹ from the zone-boundary point k = (0, 1, 0.5), where time reversal makes them meet, and 2.0 meV lower than the band there. Near that point they part by 2αk, with a linear coefficient α of 0.09 eV Å along [0 1 0], under 0.05 roughly along [1 0 0], and next to nothing at right angles to both. The spins point towards the point or away from it, in a radial pattern, one way where k lies roughly along [1 0 1] and the other way where it lies across that. Their component along any one axis makes up at most 89% of their squared length, with each direction of k weighted by its splitting squared. Rashba's pattern makes up 7% of the spins' squared length, with the same weights.", "The remaining notes are on the crystal's structure and ground state.", "In our tests on compounds of Rh, Ir, Pd, Pt or Au with oxygen or a halogen, so narrow a gap in r²SCAN+rVV10 was typically 45 to 65% narrower than HSE06's, which may itself be too wide."]}, "run_times": {"this_property": ["r²SCAN single point, 2 runs (8 atoms): 11 s (36 k-points) and 18 s (180 k-points) on 4 vCPUs (Intel Xeon).", "r²SCAN single point with band energies, 2 runs (8 atoms, 36 k-points): 18 s (bands at 99 k-points) and 27 s (bands at 55 k-points) on 4 vCPUs (Intel Xeon).", "r²SCAN+SOC single point with band energies (8 atoms, 36 k-points, with a search for the band edges over many further k-points): 27 s on 16 vCPUs (Intel Xeon).", "Together these used 12 vCPU-minutes."]}}